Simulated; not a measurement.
{"reaction": "[Ga(H₂O)₆]³⁺ + C₂H₂O₂S²⁻ ⇌ [Ga(C₂H₂O₂S)(H₂O)₄]⁺ + 2 H₂O", "what": "Binding of C₂H₂O₂S²⁻, to give Ga(III) with 1 × thioglycolate, at a net charge of +1", "ligand": {"name": "thioglycolate", "as_a_neutral_molecule": "C₂H₄O₂S", "SMILES_without_its_movable_protons,_and_with_its_donors_numbered": "[S-:1]CC([O-:2])=[O:3]"}, "about": "An equilibrium in water at 25 °C and infinite dilution, of the sort that decides what wet etches, cleans and polishes dissolve and keep in solution. A complex here has one central atom, and is given in its lowest form found, with whatever number of bound waters that has. Ions and ligands are crossed to fill series, so many of these species would really precipitate, polymerise or react further, or form too slowly to be seen, and none of that is considered.", "series": ["Binding of C₂H₂O₂S²⁻, to give M(III) with 1 × thioglycolate, at a net charge of +1", "Binding of L, with a charge of −2, to give Ga(III) with 1 × L, at a net charge of +1", "Binding of C₂H₂O₂S²⁻, to give Ga(III) with n × thioglycolate, at a net charge of +3 − 2n"], "method": {"solvent": "There are two models of the water, both inside a continuum. The fuller one gives each solute 12 explicit outer waters, beyond any that are bound to its centre. The other has no outer waters. The continuum has no hydrogen bonds, and hydrates small or highly charged ions too weakly, so without outer waters a reaction that neutralises charge is often too favourable by many powers of ten.", "structures": "The learned potential OrbMol-v2, with a cheap continuum and corrections from DFT, searched the number of bound waters, the donors, the protons' places, the shape and the conformation. The lowest forms were then relaxed in B3LYP-D4 by PySCF, in C-PCM water with SMD's radii, with def2-SVP on H to F, def2-TZVP on heavier atoms (less the main groups' f functions), and diffuse functions on N, chalcogens and halogens. They were ranked by their free energy in ωB97M-V, the main method, less 8 kJ/mol for each bound water, which is our estimate of its gain from outer waters. The lowest was given outer waters, as were any close second and any likely form with one or two more bound waters, which may last only among outer ones. The lowest of those was then taken, by that method and the potential's vibrations, or by DFT's own where those were in doubt. It's used in every method. The model with no outer waters uses the form from which that cluster was begun, which needn't be its own lowest. Except under its clusters, a species is described below as it is with no outer waters.", "outer_waters": "The learned potential searched about 250 arrangements of the outer waters on that form, and B3LYP-D4 relaxed the whole of the likeliest cluster in which the solute keeps its protons and ligands. Its vibrations are from one-sided differences of DFT's forces, less the potential's estimate of their anharmonic error. A solute X has the chemical potential of X(H₂O)₁₂, less that of (H₂O)₁₂ at a twelfth of the liquid's concentration. One minimum so stands for the liquid's many arrangements. Bound waters may come off as it relaxes, which leaves more than 12 outer ones, and those further ones are subtracted at water's own chemical potential. The solute's conformation isn't searched again among the waters, so it may keep an inner hydrogen bond that they would really open. A free ligand, or an ion with only water's ligands, usually has the mean of two or three independent searches. Any CCSD(T) value with outer waters is ωB97M-V's, plus what CCSD(T) changes in the reaction without them, in which each proton is for this counted as H₃O⁺ less H₂O. There is none if a species has another form among the waters.", "free_energies": "All methods share the terms for nuclear motion: a rigid rotor with B3LYP-D4's unscaled harmonic vibrations, from differences of its forces, with Grimme's free-rotor entropy for modes under about 100 cm⁻¹. Small imaginary wavenumbers, which waters' nearly free turns often give, count as real. The terms include the spin's multiplicity and the symmetry number, which for a complex and its clusters is that of its donors on the nearest ideal polyhedron, halved if it's chiral and its ligand isn't. A linear complex has the whole molecule's, if that is larger. Other forms, conformers and orbital degeneracy aren't counted. Solutes are at 1 mol/L, and water is the pure liquid.", "energies": "Final energies are single points by PySCF, in the def2-TZVPD basis with density fitting, in SMD's continuum of water at 25 °C, with SMD18's radii for Br and I and at least 2 Å for each metal. Elements past Kr have def2's scalar-relativistic core potentials, and there is no other relativity, no spin–orbit coupling and no counterpoise correction. The second continuum is C-PCM, with 1.2 times the van der Waals radii (1.32 Å for H, and at least 2.4 Å for metals) and no surface tensions. The values in a vacuum are on the same structures. There most ions with two or more negative charges don't bind their last electrons, which only the basis holds in. CCSD(T) is a composite estimate of its basis limit in a vacuum, with ωB97M-V's solvation energy added: Hartree–Fock in quadruple zeta, MP2's correlation extrapolated from triple and quadruple zeta (both by PySCF), and Psi4's DLPNO-CCSD(T) less its local MP2 in triple zeta, with its normal cut-offs, but for a tight one on pairs and looser ones on triples. The bases are jun-cc-pV(n+d)Z for H, B to F and Al to Cl, cc-pwCVnZ for the d block, and aug-cc-pwCVnZ less its highest diffuse shell for the heavier p block, with core potentials from Cu on. The d block's outer cores and the heavier p block's d shells are correlated, and other cores are frozen. On 14 small reactions of ours, the local approximation was 0.014 eV (0.6% of their mean size) from canonical CCSD(T) on average, and at most 0.04 eV (3%), and bound every complex a little too weakly.", "water": "With outer waters, a water molecule's chemical potential is the step from (H₂O)₁₂ to (H₂O)₁₃, by the means of about 16 searches of each. Without them, it's that of one molecule in the continuum, at 55.34 mol/L.", "properties": "Charges, spins and Wiberg's bond orders are of ωB97M-V's orbitals in SMD, in intrinsic atomic orbitals that are built on the free atoms' Hartree–Fock orbitals. The frontier levels are that calculation's too, where the lowest empty one is often a diffuse state, and the dipole is about the centre of mass.", "tests": "Of 464 species that were searched again with twice the starts, 13 came out over 14 kJ/mol lower with outer waters, which is 2.5 powers of ten in a constant, and 13 as much higher. The largest fall was 25 kJ/mol. Of 925 searches of outer waters on ions that had several, 1 ended over 25 kJ/mol above their middle one, or the lower of two. Such a stray is left out, but wouldn't be noticed in a complex with a ligand, which nearly always has only one. In 189 reactions with no outer waters, ωB97M-V/def2-QZVPPD was 2.9 kJ/mol from the main method on average (4.2% of their free energies' mean size). In 189 reactions with no outer waters, ωB97M-V by Psi4 was 0.9 kJ/mol from the main method on average (1.3% of their free energies' mean size).", "runs": "The runs below include those on rival forms, whose warnings needn't apply to the forms that are used."}, "results": [{"model": "with 12 outer waters", "equation": "[Ga(H₂O)₆]³⁺ + C₂H₂O₂S²⁻ ⇌ [Ga(C₂H₂O₂S)(H₂O)₄]⁺ + 2 H₂O", "known_error": "Against 553 binding constants that were measured, or follow from measured constants, ωB97M-V's values with 12 outer waters were 2.5 powers of ten off on average (50% of their mean size), with a mean error of +1.8. The other methods' average misses were: PBE0-D3(BJ) 3.3, r²SCAN-D4 2.9, CCSD(T) 2.5 (on 131). Between like-charged cases that differ only in the ion or the ligand, the 2741 changes were off by 67% of their measured mean size, and 92% of the 1754 of a power of ten or more had the right sign. Within one oxidation state, the 2708 changes were off by 67% of their measured mean size, and 92% of the 1736 of a power of ten or more had the right sign. The check of ωB97M-V, whose marks were 2 powers of ten, 50% and 85%, was missed. For the 172 with a ligand that we class, like this one, as binding by two donors, the mean error was +2.3, with a standard deviation of 1.8. For the 22 with this case's charges, the mean error was +1.6, with a standard deviation of 1.7. For the 7 with this ion, the mean error was +3.3, with a standard deviation of 3.2. For the 3 with this ligand, the mean error was +0.9.", "scatter": "Independent searches of one solute's outer waters scatter by about 6 kJ/mol, which here is a standard deviation of about 1.3 in the value.", "log₁₀ K of binding": {"ωB97M-V": 14.4, "PBE0-D3(BJ)": 15.8, "r²SCAN-D4": 14.2, "CCSD(T)": 17.5}, "agreement": "The 4 methods agree in sign, and span 3.3, or 23% of ωB97M-V's value. They share the structures and the model of the water, whose errors aren't in that spread."}, {"model": "with no outer waters", "equation": "[Ga(H₂O)₆]³⁺ + C₂H₂O₂S²⁻ ⇌ [Ga(C₂H₂O₂S)(H₂O)₄]⁺ + 2 H₂O", "known_error": "Against 553 binding constants that were measured, or follow from measured constants, ωB97M-V's values with no outer waters were 9.3 powers of ten off on average (185% of their mean size), with a mean error of +9.3. The other methods' average misses were: PBE0-D3(BJ) 10.0, r²SCAN-D4 10.1, LC-ωPBE-D3(BJ) 10.4, CCSD(T) 9.1 (on 188). Between like-charged cases that differ only in the ion or the ligand, the 2741 changes were off by 121% of their measured mean size, and 93% of the 1754 of a power of ten or more had the right sign. Within one oxidation state, the 2708 changes were off by 120% of their measured mean size, and 93% of the 1736 of a power of ten or more had the right sign. The check of ωB97M-V, whose marks were 2 powers of ten, 50% and 85%, was missed. For the 172 with a ligand that we class, like this one, as binding by two donors, the mean error was +9.8, with a standard deviation of 4.6. For the 22 with this case's charges, the mean error was +14.4, with a standard deviation of 6.3. For the 7 with this ion, the mean error was +16.2, with a standard deviation of 8.6. For the 3 with this ligand, the mean error was +14.3.", "log₁₀ K of binding": {"ωB97M-V": 36.1, "PBE0-D3(BJ)": 37.7, "r²SCAN-D4": 36.6, "LC-ωPBE-D3(BJ)": 38.2, "CCSD(T)": 39.1}, "agreement": "The 5 methods agree in sign, and span 3.0, or 8% of ωB97M-V's value. They share the structures and the model of the water, whose errors aren't in that spread.", "in_another_continuum": {"ωB97M-V in C-PCM": 45.3}}], "free_energy's_parts_kJ_per_mol": {"ωB97M-V energy in a vacuum": -2503.5, "ωB97M-V SMD solvation": 2319.1, "B3LYP-D4 nuclear motion, with spin and symmetry": -21.5, "total with no outer waters": -205.9, "ωB97M-V change to the model with outer waters": 123.6, "total with 12 outer waters": -82.3}, "species": [{"species": "[Ga(H₂O)₆]³⁺", "spin": "singlet", "coordination_number": 6, "shape": "octahedral", "bonds_to_the_centre": [{"donor": "H₂O", "B3LYP-D4_lengths_Å": [1.991, 1.992, 1.993, 1.997, 1.997, 1.997], "ωB97M-V_bond_orders": [0.4, 0.4, 0.4, 0.41, 0.41, 0.41]}], "ωB97M-V_charges_e": {"Ga": 1.45, "H₂O, on average": 0.26}, "most_positive_proton": {"on": "O", "ωB97M-V_charge_e": 0.459, "B3LYP-D4_bond_length_Å": 0.974}, "ωB97M-V_levels_eV": {"highest filled": -13.334, "lowest empty": 0.024}, "ωB97M-V_dipole_D": 5.44, "ωB97M-V_SMD_solvation_energy_kJ_per_mol": -2002.0, "CCSD_T1_diagnostic": 0.0099, "B3LYP-D4_zero_point_energy_kJ_per_mol": 399.4, "symmetry_number": 24, "searched": {"relaxations by the learned potential": 264, "constitutions ranked by DFT": 7, "forms that DFT began to relax": 4}, "its_clusters_with_outer_waters": [{"hydrogen_bonds_given_to_the_outer_waters": 12, "hydrogen_bonds_taken_from_them": 1, "ωB97M-V_charge_on_them_e": 1.03, "B3LYP-D4_bonds_to_the_centre_Å": {"H₂O": [1.981, 1.985, 1.989, 1.994, 2.031, 2.034]}, "ωB97M-V_chemical_potential_less_that_with_no_outer_waters_kJ_per_mol": -91.6}, {"hydrogen_bonds_given_to_the_outer_waters": 12, "hydrogen_bonds_taken_from_them": 2, "ωB97M-V_charge_on_them_e": 1.04, "B3LYP-D4_bonds_to_the_centre_Å": {"H₂O": [1.981, 1.982, 1.991, 1.997, 2.013, 2.026]}, "ωB97M-V_chemical_potential_less_that_with_no_outer_waters_kJ_per_mol": -92.7}, {"hydrogen_bonds_given_to_the_outer_waters": 12, "hydrogen_bonds_taken_from_them": 1, "ωB97M-V_charge_on_them_e": 1.04, "B3LYP-D4_bonds_to_the_centre_Å": {"H₂O": [1.988, 1.988, 1.991, 1.993, 2.008, 2.031]}, "ωB97M-V_chemical_potential_less_that_with_no_outer_waters_kJ_per_mol": -103.5}]}, {"species": "C₂H₂O₂S²⁻", "spin": "singlet", "ωB97M-V_most_negative_donor's_charge_e": -0.82, "ωB97M-V_levels_eV": {"highest filled": -6.967, "lowest empty": 1.146}, "ωB97M-V_dipole_D": 4.04, "ωB97M-V_SMD_solvation_energy_kJ_per_mol": -879.8, "CCSD_T1_diagnostic": 0.0166, "B3LYP-D4_zero_point_energy_kJ_per_mol": 104.7, "symmetry_number": 1, "searched": {"relaxations by the learned potential": 132, "constitutions ranked by DFT": 1, "forms that DFT began to relax": 2}, "its_clusters_with_outer_waters": [{"hydrogen_bonds_given_to_the_outer_waters": 0, "hydrogen_bonds_taken_from_them": 9, "ωB97M-V_charge_on_them_e": -0.71, "ωB97M-V_chemical_potential_less_that_with_no_outer_waters_kJ_per_mol": -62.3}, {"hydrogen_bonds_given_to_the_outer_waters": 0, "hydrogen_bonds_taken_from_them": 9, "ωB97M-V_charge_on_them_e": -0.73, "ωB97M-V_chemical_potential_less_that_with_no_outer_waters_kJ_per_mol": -64.8}, {"hydrogen_bonds_given_to_the_outer_waters": 0, "hydrogen_bonds_taken_from_them": 8, "ωB97M-V_charge_on_them_e": -0.7, "ωB97M-V_chemical_potential_less_that_with_no_outer_waters_kJ_per_mol": -62.7}]}, {"species": "[Ga(C₂H₂O₂S)(H₂O)₄]⁺", "spin": "singlet", "coordination_number": 6, "shape": "octahedral", "opposite_each_other": ["H₂O and H₂O", "H₂O and carboxyl O of C₂H₂O₂S", "H₂O and thiol S of C₂H₂O₂S"], "bonds_to_the_centre": [{"donor": "carboxyl O of C₂H₂O₂S", "B3LYP-D4_lengths_Å": [1.955], "ωB97M-V_bond_orders": [0.46]}, {"donor": "thiol S of C₂H₂O₂S", "B3LYP-D4_lengths_Å": [2.274], "ωB97M-V_bond_orders": [0.85]}, {"donor": "H₂O", "B3LYP-D4_lengths_Å": [2.054, 2.072, 2.091, 2.097], "ωB97M-V_bond_orders": [0.36, 0.35, 0.34, 0.34]}], "ωB97M-V_charges_e": {"Ga": 1.13, "C₂H₂O₂S": -1.02, "H₂O, on average": 0.22}, "most_positive_proton": {"on": "O", "ωB97M-V_charge_e": 0.449, "B3LYP-D4_bond_length_Å": 0.973}, "ωB97M-V_levels_eV": {"highest filled": -8.81, "lowest empty": 0.29}, "ωB97M-V_dipole_D": 23.79, "ωB97M-V_SMD_solvation_energy_kJ_per_mol": -501.0, "CCSD_T1_diagnostic": 0.0137, "B3LYP-D4_zero_point_energy_kJ_per_mol": 375.2, "symmetry_number": 1, "searched": {"relaxations by the learned potential": 176, "constitutions ranked by DFT": 29, "forms that DFT began to relax": 9}, "other_forms": [{"form": "[Ga(C₂H₂O₂S)(H₂O)₃]⁺", "spin": "singlet", "shape": "trigonal bipyramidal", "donors": {"thiol S of C₂H₂O₂S": 1, "carboxyl O of C₂H₂O₂S": 1, "H₂O": 3}, "free_energy_above_it_with_no_outer_waters_kJ_per_mol": {"ωB97M-V": 6.6, "PBE0-D3(BJ)": 2.5, "r²SCAN-D4": 8.4, "LC-ωPBE-D3(BJ)": 1.7}}, {"form": "[Ga(C₂H₃O₂S)(OH)(H₂O)₂]⁺", "spin": "singlet", "shape": "trigonal bipyramidal", "donors": {"thiol S of C₂H₃O₂S": 1, "carboxyl O of C₂H₃O₂S": 1, "H₂O": 2, "OH": 1}, "the_ligands'_movable_protons_are_on": {"carboxyl O": 1}, "free_energy_above_it_with_no_outer_waters_kJ_per_mol": {"ωB97M-V": 7.8, "PBE0-D3(BJ)": 5.7, "r²SCAN-D4": 11.9, "LC-ωPBE-D3(BJ)": 3.9}}], "B3LYP-D4_harmonic_wavenumbers_cm⁻¹": "39 60 82 109 112 128 141 148 161 184 193 203 213 217 252 275 296 332 356 387 410 448 456 461 483 515 557 660 674 711 719 725 781 900 939 1172 1245 1348 1391 1575 1578 1584 1596 1645 3066 3122 3718 3720 3723 3727 3795 3797 3797 3801", "B3LYP-D4_atoms_Å": "Ga 0.000 0.000 0.000; S -0.390 -1.651 1.514; C -1.429 -0.591 2.590; C -1.652 0.850 2.125; O -1.097 1.250 1.027; O -2.358 1.590 2.820; H -2.423 -1.047 2.705; H -0.981 -0.536 3.594; O 1.216 -1.106 -1.262; O -1.578 -0.481 -1.294; O 0.299 1.579 -1.279; O 1.773 0.724 0.840; H 2.368 1.225 0.255; H 2.103 -0.745 -1.432; H -1.827 -1.421 -1.281; H -0.424 2.231 -1.292; H 2.323 0.059 1.288; H -1.483 -0.236 -2.231; H 0.840 -1.331 -2.132; H 0.481 1.351 -2.207", "its_clusters_with_outer_waters": [{"hydrogen_bonds_given_to_the_outer_waters": 8, "hydrogen_bonds_taken_from_them": 4, "ωB97M-V_charge_on_them_e": 0.46, "B3LYP-D4_bonds_to_the_centre_Å": {"carboxyl O of C₂H₂O₂S": [1.981], "thiol S of C₂H₂O₂S": [2.35], "H₂O": [1.99, 2.012, 2.062, 2.072]}, "ωB97M-V_chemical_potential_less_that_with_no_outer_waters_kJ_per_mol": -53.6}], "the_first_cluster's_B3LYP-D4_atoms_Å": "Ga 0.000 0.000 0.000; S -0.204 -1.907 1.359; C -0.899 -0.994 2.784; C -1.386 0.419 2.474; O -1.154 0.922 1.320; O -1.981 1.052 3.368; H -1.743 -1.556 3.208; H -0.139 -0.903 3.575; O 1.233 -0.853 -1.341; O -1.626 -0.309 -1.230; O 0.131 1.770 -0.901; O 1.678 0.670 1.015; H 2.197 1.392 0.571; H 1.904 -0.249 -1.762; H -1.970 -1.240 -1.292; H -0.445 2.512 -0.566; H 2.306 -0.041 1.298; H -1.435 -0.071 -2.190; H 0.812 -1.418 -2.048; H 0.291 1.892 -1.870; O -2.427 -4.130 0.571; H -2.000 -5.001 0.610; H -1.750 -3.500 0.909; O -2.368 -2.839 -1.802; H -2.461 -3.425 -1.006; H -3.190 -2.929 -2.306; O 2.997 0.911 -2.337; H 3.876 0.645 -2.647; H 3.136 1.569 -1.610; O -1.135 0.088 -3.800; H -0.668 -0.769 -3.876; H -0.427 0.771 -3.830; O 0.813 1.993 -3.497; H 0.912 2.861 -3.916; H 1.723 1.664 -3.302; O 1.244 4.771 -0.518; H 0.304 4.502 -0.449; H 1.310 5.222 -1.373; O -1.432 3.775 -0.101; H -1.586 3.768 0.877; H -2.205 3.290 -0.476; O 2.993 2.671 -0.254; H 2.371 3.436 -0.370; H 3.797 3.034 0.148; O -0.014 -2.395 -3.138; H 0.428 -3.174 -3.508; H -0.836 -2.720 -2.697; O -2.006 3.723 2.603; H -1.356 4.164 3.170; H -2.010 2.780 2.903; O -3.360 2.001 -1.000; H -2.829 1.178 -1.030; H -3.697 2.111 -1.902; O 2.973 -1.532 1.920; H 3.528 -1.997 1.274; H 2.088 -1.951 1.836"}], "run_times": ["a search by a learned potential (OrbMol-v2, with a cheap continuum), with single points by B3LYP-D4 in C-PCM water in PySCF, 3 runs (3 to 22 atoms): 18 to 231 s each on 8 vCPUs (AMD EPYC).", "relaxation of the likeliest forms by B3LYP-D4 in C-PCM water, in PySCF, 3 runs (17 to 23 atoms): 227 to 786 s each on 8 vCPUs (AMD EPYC, Intel Xeon).", "a search by a learned potential (OrbMol-v2, with a cheap continuum), with single points and forces by B3LYP-D4 in C-PCM water in PySCF, 2 runs (22 to 23 atoms): 124 to 523 s each on 8 vCPUs (AMD EPYC, Intel Xeon).", "relaxation of the likeliest forms by B3LYP-D4 in C-PCM water, in PySCF, 2 runs (3 to 7 atoms): 17 to 64 s each on 4 vCPUs (AMD EPYC).", "vibrations by B3LYP-D4 in C-PCM water, in PySCF, 2 runs (3 to 7 atoms): 5 to 63 s each on 4 vCPUs (AMD EPYC).", "def2-TZVPD single points in PySCF, in four functionals in SMD water, and in ωB97M-V also in C-PCM and a vacuum, 10 runs (3 to 23 atoms): 11 to 988 s each on 4 vCPUs (AMD EPYC, Intel Xeon).", "vibrations by B3LYP-D4 in C-PCM water, in PySCF, 4 runs (17 to 20 atoms): 238 to 549 s each on 16 vCPUs (AMD EPYC, Intel Xeon).", "a search of outer waters by a learned potential (OrbMol-v2, with a cheap continuum), 7 runs (43 to 56 atoms): 372 to 1,462 s each on 32 vCPUs (AMD EPYC, Intel Xeon).", "relaxation with outer waters by B3LYP-D4 in C-PCM water, in PySCF, 7 runs (43 to 56 atoms): 437 to 1,029 s each on 16 vCPUs (AMD EPYC, Intel Xeon).", "vibrations with outer waters by B3LYP-D4 in C-PCM water, in PySCF, 12 runs (43 to 56 atoms): 1,373 to 2,632 s each on 32 vCPUs (AMD EPYC, Intel Xeon).", "def2-TZVPD single points in PySCF, in three functionals in SMD water, 6 runs (43 to 55 atoms): 531 to 1,044 s each on 16 vCPUs (AMD EPYC).", "def2-TZVPD single points in PySCF, in three functionals in SMD water (56 atoms): 733 s on 32 vCPUs (AMD EPYC)."]}